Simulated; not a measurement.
{"formula": "Ce3HfO7", "space_group": "Cmcm", "property": "electric field gradients and quadrupole couplings", "method": {"name": "r²SCAN+U (U = 1 eV on Ce)", "program": "dft", "known_error": "In our tests on 74 crystals, none a known magnet or with a U, 83 quadrupole couplings lay typically 10% from the measured ones, but small ones can be far off, and in four salts with nearly degenerate d orbitals Fe's Mössbauer splittings were mostly 1.6 to 3 times too large."}, "notes": ["The gradients are for atoms at rest. Vzz is the tensor's principal value of largest size. A coupling is the size of eQVzz/h, for the isotope's tabulated quadrupole moment Q (Stone, IAEA, INDC(NDS)-0833, 2021). A site's number counts its element's sites in the structure's order.", "Spin–orbit coupling is left out, which can move the gradients at and beside Ce and Hf. In our tests it moved some heavy elements' by next to nothing, and Bi's in Bi₂Se₃ by over half.", "The gradients are those of the magnetic state, whose order, uneven filling of the orbitals or slight distortion can give a site a gradient or an asymmetry that the structure's symmetry forbids. Where it makes a site's atoms differ, the largest is given. An NQR line leaves out the hyperfine field of that order, which would split it.", "The remaining notes are on the crystal's structure and ground state.", "r²SCAN+U can choose the wrong magnetic order, or give one to a crystal that really has none."], "caution": "Some of these results are doubtful; see the notes after them.", "values": {"sites": {"Ce1": {"Vzz_1e21_V_per_m2": null}, "Ce2": {"Vzz_1e21_V_per_m2": null}, "Hf": {"Vzz_1e21_V_per_m2": 29.3, "asymmetry": 0.01, "isotope": "177Hf", "quadrupole_coupling_size_MHz": 2388, "highest_NQR_line_MHz": 512}, "O1": {"Vzz_1e21_V_per_m2": -1.83, "asymmetry": 0.38, "Vzz_axis": "along a", "isotope": "17O", "quadrupole_coupling_size_MHz": 1.14, "highest_NQR_line_MHz": 0.332}, "O2": {"Vzz_1e21_V_per_m2": 2.32, "asymmetry": 0.49, "Vzz_axis": "along b", "isotope": "17O", "quadrupole_coupling_size_MHz": 1.43, "highest_NQR_line_MHz": 0.412}, "O3": {"Vzz_1e21_V_per_m2": -0.27, "asymmetry": 0.48, "Vzz_axis": "along a", "isotope": "17O", "quadrupole_coupling_size_MHz": 0.165, "highest_NQR_line_MHz": 0.048}, "O4": {"Vzz_1e21_V_per_m2": 1.97, "asymmetry": 0.73, "Vzz_axis": "at 61° to its shortest bond (to Hf)", "isotope": "17O", "quadrupole_coupling_size_MHz": 1.22, "highest_NQR_line_MHz": 0.338}}}, "structure": {"cell": {"a": 7.692, "b": 10.851, "c": 7.702}, "sites": [["Ce", "4a", 0, 0, 0], ["Ce", "8g", 0.2342, 0.2648, 0.25], ["Hf", "4b", 0, 0.5, 0], ["O", "4c", 0, 0.1382, 0.25], ["O", "4c", 0, 0.427, 0.25], ["O", "4c", 0, 0.8689, 0.25], ["O", "16h", 0.2047, 0.3746, 0.5312]], "relaxed_in": "r²SCAN+U (U = 1 eV on Ce)", "starting_structure": "a calculated one from the Alexandria database"}, "ground_state": {"method": "r²SCAN+U", "program": "dft", "energy_above_hull_meV_per_atom": 7, "magnetic_order": "ferromagnetic", "kind_of_order_is_decided_in_this_method": false}, "notes_on_the_results": {"notes": ["In 10²¹ V/m², Vzz comes out as +12.7 (asymmetry 0.91) at Ce1 and +10.7 (asymmetry 0.49) at Ce2. That isn't given as a value, since the f shell may be partly filled, and this calculation can't be relied on for which of its orbitals are filled.", "By Löwdin's projections, O1's p orbital along the axis of Vzz holds 1.63 electrons, and the two across it 1.62 each on average; O2's p orbital along the axis of Vzz holds 1.64 electrons, and the two across it 1.67 each on average; O4's p orbital along the axis of Vzz holds 1.64 electrons, and the two across it 1.66 each on average. These counts move charge from anions to cations, so they compare only between sites with like neighbours, and to about 0.03 electron. In our tests an imbalance of under 0.2 electron followed the gradient poorly.", "At Hf, a coarser mesh of k-points may change the gradient by up to a quarter, or by 0.04 × 10²¹ V/m² where it is small.", "Where the asymmetry is near 1, Vzz's sign and axis say little.", "The remaining notes are on the crystal's structure and ground state.", "The magnetic order is undecided, since the lowest states are too close to rank with confidence.", "The electrons with a U may settle in several states, and this is the lowest that a search found in this cell.", "The ground state's Fermi level lies less than 0.1 eV below a gap of about 1.1 eV, with 2 holes between them for every 22 atoms.", "The crystal comes out as a metal with its U, which suits insulators: a U favours moments, and an order of charges or orbitals that would open a gap can be missed."]}, "run_times": {"this_property": ["r²SCAN+U single point with electric field gradients, 2 runs (22 atoms, spin-polarised): 2.3 min (300 k-points) and 6.7 min (576 k-points) on 16 vCPUs (Intel Xeon).", "r²SCAN+U single point (22 atoms, 300 k-points, spin-polarised): 4.7 min on 16 vCPUs (Intel Xeon).", "Together these used 3.6 vCPU-hours."]}}